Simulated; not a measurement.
{"formula": "HfBeSi", "space_group": "P6_3/mmc", "property": "relaxed structure and formation energy", "method": {"name": "r²SCAN", "program": "dft", "known_error": "On alloys and other crystals with few anions or none in our tests, it missed measured formation enthalpies by 0.05 eV per atom and volumes by 1.5% on average. Its competing phases and elements may have used one too. Put on one zero, their energies agreed within 0.13 meV per atom in nine of ten, but about one magnetic run in fifty ended in another state."}, "notes": ["A learned potential took the relaxation's first steps, and DFT finished it. No distortion of lower symmetry was looked for, except any that an order of spins or orbitals brings, so the crystal may be unstable against one.", "The values with spin–orbit coupling rest on a further run, with no atom moved. All the others leave it out.", "The hull is built from a list of measured and predicted phases of these elements, in the same method. Most of those were relaxed by a learned potential and then loosely by DFT, which in a few left the potential's cell as it was.", "In our tests the cohesive energies of 22 transition metals missed by 0.4 eV per atom on average, and a compound carries its elements' errors in proportion.", "The states at the Fermi level are averaged over about 0.1 eV.", "The formation energy is relative to hcp Hf, hcp Be and diamond Si.", "Our list of phases has no other structure of this formula, so none was compared."], "values": {"formation_energy_eV_per_atom": -0.684, "energy_above_hull_meV_per_atom": 0, "cohesive_energy_eV_per_atom": 5.63, "band_gap_eV": 0.0, "states_at_fermi_level_per_eV_per_atom": 0.12, "unenhanced_sommerfeld_coefficient_mJ_per_K2_per_mol_of_atoms": 0.28, "density_g_per_cm3": 8.52, "volume_Å3_per_atom": 14.0, "magnetic_order": "none", "formation_energy_with_spin_orbit_eV_per_atom": -0.684, "band_gap_with_spin_orbit_eV": 0.0, "states_at_fermi_level_with_spin_orbit_per_eV_per_atom": 0.1, "dimensions_of_bonding": 3, "is_polar": false, "nearest_neighbours_Å": {"Be–Si": 2.13, "Hf–Be": 2.78}, "neighbours": {"Hf": "6 Be at 2.78 Å, 6 Si at 2.78 Å and 2 Hf at 3.55 Å", "Be": "3 Si at 2.13 Å and 6 Hf at 2.78 Å", "Si": "3 Be at 2.13 Å and 6 Hf at 2.78 Å"}, "shortest_distances_of_other_pairs_Å": {"Be–Be": 3.7, "Si–Si": 3.7}, "lowest_mixture_of_other_formulas": [{"formula": "HfSi", "space_group": "Pnma", "share_of_atoms": 0.588, "formation_energy_eV_per_atom": -0.857, "structure_is_from": "the Materials Project"}, {"formula": "Hf2Be17", "space_group": "R-3m", "share_of_atoms": 0.372, "formation_energy_eV_per_atom": -0.245, "structure_is_from": "the Materials Project"}, {"formula": "Si", "share_of_atoms": 0.039}], "energy_above_that_mixture_meV_per_atom": -89}, "structure": {"cell": {"a": 3.697, "c": 7.098}, "sites": [["Hf", "2a", 0, 0, 0], ["Be", "2c", "1/3", "2/3", 0.25], ["Si", "2d", "1/3", "2/3", 0.75]], "relaxed_in": "r²SCAN", "before_relaxation": {"source": "a calculated one from the Materials Project", "space_group": "P6_3/mmc", "cell": {"a": 3.693, "c": 7.105}, "sites": [["Hf", "2a", 0, 0, 0], ["Be", "2c", "1/3", "2/3", 0.25], ["Si", "2d", "1/3", "2/3", 0.75]]}}, "notes_on_the_results": {"notes": ["The relaxed crystal is itself among the listed phases, one from the Materials Project, and the Materials Project or the COD lists a sample in its space group.", "No lower state came from starting with parallel spins.", "Its electrons could fill whole bands, but these overlap the next by at least 0.70 eV."]}, "run_times": {"relaxation_and_ground_state": ["r²SCAN single point, 5 runs (6 atoms): from 4 s (500 k-points, light settings) to 8 s (500 k-points, spin-polarised, light settings) on 4 vCPUs, summing to 31 s.", "r²SCAN relaxation (6 atoms, 600 k-points, 5 steps): 10 s on 4 vCPUs (Intel Xeon 6975P-C).", "r²SCAN single point with band energies (6 atoms, 726 k-points, bands at 216 k-points): 21 s on 4 vCPUs (Intel Xeon).", "r²SCAN single point with density of states (6 atoms, 256 k-points, 2,048-point k-mesh for the density of states): 9 s on 4 vCPUs (Intel Xeon Platinum 8375C).", "r²SCAN+SOC single point with density of states (6 atoms, 256 k-points, 2,048-point k-mesh for the density of states): 6 s on 16 vCPUs (Intel Xeon).", "Together these used 6.3 vCPU-minutes."]}}